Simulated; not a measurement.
{"formula": "ZrPdSn", "space_group": "F-43m", "property": "effective masses", "method": {"name": "r²SCAN without spin–orbit coupling or phonons, as the bare bands' conductivity masses, averaged over each edge's carriers at 300 K", "program": "The DFT code and BoltzTraP2 26.3.1", "known_error": "In our tests against HSE06 with spin–orbit coupling, r²SCAN's mean masses were 8% off for the electrons of 12 semiconductors and 13% off for the holes of nine, which were mostly too light."}, "notes": ["The distance to the next band is the least at one k-point, among the states within 0.1 eV of the edge.", "Spin–orbit coupling on its heavy atoms can change the masses markedly.", "Spin–orbit coupling splits a degenerate valence top, and in our tests on nine cubic crystals made the holes' density-of-states mass 1.8 times lighter.", "The remaining notes are on the crystal's structure and ground state.", "In an intermetallic compound, boride, carbide or silicide of a transition metal, the gap in r²SCAN can be too wide as well as too narrow."], "caution": "The crystal's structure or ground state is in some doubt; see the notes after the results.", "structure": {"cell": {"a": 6.357}, "sites": [["Zr", "4a", 0, 0, 0], ["Pd", "4c", 0.25, 0.25, 0.25], ["Sn", "4b", 0.5, 0.5, 0.5]], "relaxed_in": "r²SCAN", "starting_structure": "a calculated one from the Materials Project"}, "values": {"electron_mass_mₑ": 0.58, "electron_density_of_states_mass_mₑ": 1.5, "effective_density_of_conduction_states_at_300_K_per_cm3": 4.8e+19, "conduction_bottom_at": "X", "distance_to_the_next_conduction_band_eV": 0.9, "hole_mass_mₑ": 0.76, "hole_density_of_states_mass_mₑ": 2.6, "effective_density_of_valence_states_at_300_K_per_cm3": 1e+20, "valence_top_at": "Γ", "distance_to_the_next_valence_band_eV": 0.0}, "ground_state": {"method": "r²SCAN", "program": "dft", "energy_above_hull_meV_per_atom": 0, "magnetic_order": "none"}, "notes_on_the_results": {"notes": ["Three bands meet at the valence top.", "The remaining notes are on the crystal's structure and ground state.", "Learned potentials relaxed some other structures of this formula and put them higher, and DFT didn't calculate them, so one may still be lower."]}, "run_times": {"this_property": ["r²SCAN single point with band energies, 6 runs (3 atoms, 7×7×7 k-mesh): from 6 s (bands at 35 k-points) to 11 s (bands at 320 k-points) on 4 vCPUs (AMD EPYC), summing to 51 s.", "BoltzTraP2, band interpolation and Boltzmann transport (3 atoms, 4 bands, 525 irreducible k-points): 27 s on 4 vCPUs (AMD EPYC).", "Together these used 5.2 vCPU-minutes."]}}